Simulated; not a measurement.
{"formula": "C10H9F2N3O", "space_group": "P-1", "property": "Bader charges", "method": {"name": "r²SCAN+rVV10, with Bader's analysis of the density", "program": "our DFT code", "known_error": "In our tests on over 100 crystals, our DFT code's and VASP's mean charges of an element differed by 0.01 e in the median, and by about 0.3 e at most, in perchlorates, where our DFT code's match a calculation with all the electrons."}, "notes": ["Sites are numbered by element in the order of the structure's list, and are given only where an element's atoms differ by 0.05 e or more.", "A Bader charge is not an oxidation state: in a salt it's usually smaller, and in an alloy it also counts how the atoms share the space.", "Our own script averages the atoms' charges, and gives any maximum of the density on a bond between two like atoms of a non-metal or metalloid to those atoms.", "The remaining notes are on the crystal's structure and ground state.", "In a crystal of molecules, the gap in r²SCAN+rVV10 was typically 35 to 45% narrower than by G₀W₀ in our tests."], "structure": {"cell": {"a": 7.029, "b": 7.838, "c": 8.67, "alpha": 87.42, "beta": 81.78, "gamma": 85.42}, "sites": [["C", "2i", 0.1471, 0.0083, 0.2656], ["C", "2i", 0.1807, 0.515, 0.682], ["C", "2i", 0.1849, 0.3996, 0.8078], ["C", "2i", 0.1998, 0.8252, 0.2953], ["C", "2i", 0.2555, 0.4611, 0.5326], ["C", "2i", 0.2607, 0.2314, 0.7871], ["C", "2i", 0.2981, 0.5483, 0.2498], ["C", "2i", 0.2978, 0.7379, 0.0163], ["C", "2i", 0.334, 0.2932, 0.5102], ["C", "2i", 0.3345, 0.1794, 0.6379], ["H", "2i", 0.0384, 0.0232, 0.187], ["H", "2i", 0.0886, 0.0674, 0.3753], ["H", "2i", 0.1206, 0.6453, 0.6978], ["H", "2i", 0.1273, 0.4403, 0.924], ["H", "2i", 0.2715, 0.075, 0.2111], ["H", "2i", 0.2625, 0.1428, 0.8864], ["H", "2i", 0.3668, 0.6233, 0.9597], ["H", "2i", 0.3938, 0.2537, 0.3945], ["H", "2i", 0.3933, 0.0484, 0.6197], ["O", "2i", 0.3501, 0.4152, 0.1828], ["N", "2i", 0.1893, 0.7491, 0.4317], ["N", "2i", 0.2514, 0.5794, 0.4059], ["N", "2i", 0.2674, 0.7105, 0.18], ["F", "2i", 0.1262, 0.7832, 0.9625], ["F", "2i", 0.4075, 0.8716, 0.977]], "relaxed_in": "r²SCAN+rVV10", "starting_structure": "a measured one from the Crystallography Open Database"}, "values": {"mean_charges_e": {"C": 0.48, "H": 0.09, "O": -1.25, "N": -1.01, "F": -0.68}, "charges_of_unlike_sites_e": {"C1": 0.0, "C2": -0.01, "C3": -0.04, "C4": 1.1, "C5": 0.34, "C6": -0.03, "C7": 1.94, "C8": 1.6, "C9": -0.01, "C10": -0.03, "H1": 0.07, "H2": 0.08, "H3": 0.09, "H4": 0.05, "H5": 0.08, "H6": 0.07, "H7": 0.18, "H8": 0.1, "H9": 0.05, "N1": -0.77, "N2": -0.93, "N3": -1.32}, "mean_basin_volumes_Å3": {"C": 9.0, "H": 6.3, "O": 18.4, "N": 12.1, "F": 14.7}}, "ground_state": {"method": "r²SCAN+rVV10", "program": "our DFT code", "energy_above_hull_meV_per_atom": 288, "magnetic_order": "none"}, "notes_on_the_results": {"notes": ["The remaining notes are on the crystal's structure and ground state.", "Its volume ends 9% smaller than in the measured structure from which it began. The calculation leaves out thermal and zero-point expansion."]}, "run_times": {"this_property": ["Our DFT code, r²SCAN+rVV10 single point with Bader charges (50 atoms, 96 k-points): 30 s on 16 vCPUs (Intel Xeon)."]}}